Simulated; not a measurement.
{"material": "amorphous SiO₂/largely crystalline HfO₂ with an oxide layer of 75% Pa and 25% B", "family": "dipole layers between amorphous silica and largely crystalline hafnia", "design": {"dopant": "B", "codopant": "Pa", "share": 75}, "added_cations_1e14_per_cm2": {"B": 1.81, "Pa": 5.44}, "method": "Learned potentials made this structure. NEP89 quenched the two films, and PET-MAD relaxed them, and then, with every mass set to 25 u, melted the middle of the stack at 5000 K, held it at 3200 K for 4.5 ps, cooled it to 1400 K in 9 ps and then to 100 K, and relaxed it. r²SCAN at 500 eV (PAW, Γ point, dipole correction) then relaxed it for up to 12 steps, towards 0.12 eV/Å. Atoms tagged 0 stayed where the potentials put them, and those tagged 2 moved as one body. The undoped stacks' and crystalline oxides' values were calculated beforehand in the DFT code, with the same PAW files. A threshold shift is the vacuum step of a blank, which is the same stack with a layer of HfO₂, less this stack's.", "check_against_measurements": "This method missed its check: for six elements, differences between mean shifts were 0.32 V off, where 0.25 was allowed and predicting no change gives 0.44. That supports a large change's direction, and not its size. The other quantities are unchecked. No measured shift was compared for B. No measured shift was compared for Pa.", "limits": "There is no silicon channel, gate metal or fixed charge, and the layer was put at the interface by hand. The potentials have no explicit long-range electrostatics. PET-MAD's energies favour large dipoles more than r²SCAN's do, so it probably exaggerates differences between layers. The slab's free faces can set its gap. The melt's height is fixed by an assumed volume for each oxide, which the added thickness mostly repeats.", "note": "This is one small glass. Its step scatters from glass to glass by 0.6 to 1.2 V, depending on the layer, so only the mean of many is a prediction. A state's shares are as the DFT code divides it among the atoms, and another division would give other shares.", "zero_of_the_shifts": "The blank only adds HfO₂ to HfO₂, which should shift nothing, yet its vacuum step lies 0.26 ± 0.05 V from that of the stack with no layer, for an unknown cause. So the zero of these shifts is unsure by about that much, and those from the blank were mostly more negative than the measured ones. This layer's mean shift is negative from the blank and positive from the stack with no layer, so the calculation doesn't show which way it moves a threshold.", "threshold_shift_of_all_cells_V": {"mean": -0.244, "standard_error": 0.064, "cells": 126, "mean_from_the_stack_with_no_layer": 0.022}, "r2SCAN": {"vacuum_step_hafnia_less_silica_eV": -0.042, "slab_gap_eV": 1.241, "highest_filled_state_shares": {"O": 0.96, "Si": 0.0, "Hf": 0.04, "Pa": 0.0, "B": 0.0}, "lowest_empty_state_shares": {"O": 0.07, "Si": 0.0, "Hf": 0.0, "Pa": 0.92, "B": 0.0}, "threshold_shift_V": -1.381, "largest_force_left_eV_per_angstrom": 0.087, "dopants": {"B": {"effective_coordination_number": 3.0, "oxygen_bond_angstrom": 1.373, "share_of_its_oxygens_on_Si": 0.17, "share_of_its_oxygens_on_Hf": 0.67}, "Pa": {"effective_coordination_number": 5.56, "oxygen_bond_angstrom": 2.198, "share_of_its_oxygens_on_Si": 0.32, "share_of_its_oxygens_on_Hf": 0.68}}, "Si_O_Si_bridges": 42, "oxygens_on_one_Si": 12, "O_O_bonds": 0}, "structure_from_the_learned_potentials": {"cell_angstrom": [10.5, 10.5, 29.0], "elements": "O O Si O O O O O O Si Si O Si Si Si O O O Si O O O Si O O O Si Si O O Si O O O Si O Si O O Si O O O O O Si O Si O Si Si O O Si Si Si O O O O O Si O O O O Si Si O O O O Hf Hf O Hf O O Hf O Hf O O Hf Hf O Hf O Hf O O O O O O Hf O O O O O Hf O Hf O O Hf Hf O O Hf O O O O O O O O O Hf O O O O Hf O O Hf Hf Hf O O Hf O Hf Hf O O O O O Hf O Pa O O O O O O O O O O O Pa Pa Pa B O B O Pa O O O O Pa O", "tags": "10000100011111010100010000011110100100011101110110011100100100010010101011121212111122212122221111112211112121212221212212112212111122222222112211111111111111111111111111", "positions_angstrom": [[5.577, 4.314, 10.022], [2.27, 1.735, 8.2], [4.449, 5.534, 6.002], [8.019, 7.15, 5.01], [8.524, 3.012, 6.234], [10.228, 5.34, 10.236], [5.318, 6.712, 5.261], [0.569, 9.319, 8.45], [6.514, 10.289, 7.5], [2.788, 0.744, 9.403], [1.806, 9.021, 11.009], [5.71, 8.71, 9.506], [4.839, 1.369, 11.612], [0.506, 2.928, 12.329], [6.81, 8.898, 8.317], [3.988, 1.472, 10.195], [5.598, 1.404, 5.637], [8.327, 9.036, 8.943], [6.651, 0.181, 5.902], [6.735, 7.722, 7.207], [9.37, 0.597, 7.653], [3.899, 1.715, 12.844], [8.494, 4.187, 7.347], [1.124, 5.967, 8.125], [9.398, 8.479, 6.7], [2.342, 7.92, 6.978], [1.857, 1.486, 6.612], [9.685, 3.788, 9.959], [5.438, 10.346, 11.588], [1.907, 6.779, 13.036], [9.928, 8.978, 13.142], [7.057, 4.287, 8.047], [3.757, 4.943, 12.963], [2.818, 5.676, 5.908], [5.484, 4.293, 8.392], [9.158, 7.636, 12.649], [4.62, 2.615, 6.135], [8.17, 0.663, 5.465], [8.886, 5.684, 6.93], [5.068, 8.874, 11.003], [3.418, 8.707, 11.196], [4.321, 7.605, 14.017], [1.88, 10.378, 6.38], [8.417, 0.188, 15.757], [2.357, 5.548, 10.632], [1.094, 6.164, 9.77], [4.791, 5.529, 7.597], [2.352, 5.433, 12.273], [5.764, 7.69, 11.869], [1.972, 9.331, 7.613], [1.638, 6.504, 6.659], [8.182, 3.388, 10.392], [1.216, 4.339, 12.599], [6.758, 3.787, 11.062], [9.27, 1.555, 6.33], [6.573, 7.714, 5.588], [1.143, 7.733, 10.235], [0.367, 1.914, 6.053], [4.869, 4.063, 5.402], [6.143, 2.39, 11.688], [4.868, 2.918, 7.736], [9.285, 6.987, 6.048], [3.149, 9.836, 8.605], [9.483, 3.19, 12.96], [9.59, 3.572, 8.375], [6.321, 9.27, 5.115], [5.842, 7.508, 13.481], [9.541, 9.507, 7.956], [1.732, 0.078, 10.474], [3.066, 2.214, 5.815], [0.231, 2.794, 10.721], [0.346, 6.641, 5.657], [10.364, 2.699, 17.557], [1.272, 4.689, 19.679], [1.574, 10.348, 15.144], [2.976, 0.659, 22.453], [7.704, 3.665, 14.957], [8.225, 9.751, 21.974], [4.72, 4.542, 19.744], [6.474, 7.346, 23.988], [10.391, 10.221, 16.196], [8.417, 2.039, 18.046], [1.227, 6.608, 18.647], [3.403, 3.838, 16.868], [9.975, 5.907, 22.464], [2.971, 4.533, 23.938], [8.228, 3.242, 23.561], [2.99, 5.46, 20.392], [4.726, 8.494, 23.558], [6.382, 5.87, 20.332], [1.226, 7.023, 22.172], [4.724, 1.777, 22.168], [4.726, 7.025, 22.17], [2.973, 9.783, 23.921], [6.564, 6.192, 14.11], [6.473, 7.119, 18.624], [10.279, 5.546, 14.773], [5.516, 3.188, 16.821], [8.49, 6.725, 18.867], [0.968, 2.66, 19.302], [9.974, 7.345, 23.987], [2.975, 5.906, 22.464], [5.954, 7.106, 16.657], [4.542, 9.876, 19.877], [6.752, 8.732, 14.065], [10.173, 1.96, 15.613], [6.474, 5.909, 22.462], [2.694, 1.466, 14.439], [9.979, 2.092, 23.981], [2.61, 9.427, 18.673], [8.225, 8.497, 23.559], [8.28, 6.392, 15.969], [8.23, 4.501, 21.982], [1.229, 1.777, 22.162], [1.221, 9.748, 21.974], [6.266, 0.463, 20.157], [6.478, 9.789, 23.93], [3.839, 8.852, 16.393], [4.731, 9.75, 21.975], [9.98, 4.535, 23.939], [2.988, 7.619, 17.968], [2.975, 2.089, 23.988], [3.599, 3.098, 18.884], [2.918, 3.531, 14.747], [4.721, 4.499, 21.982], [4.725, 3.242, 23.563], [10.014, 5.28, 20.389], [6.476, 4.536, 23.932], [2.433, 1.132, 18.57], [8.142, 4.819, 19.659], [6.422, 5.066, 16.029], [2.772, 1.864, 16.606], [8.224, 7.026, 22.17], [9.977, 0.658, 22.455], [6.475, 2.095, 23.984], [1.226, 8.492, 23.559], [6.475, 0.66, 22.456], [2.978, 7.343, 23.99], [9.975, 9.787, 23.93], [8.227, 1.776, 22.168], [7.099, 8.994, 18.117], [4.515, 0.66, 18.277], [1.228, 3.241, 23.56], [1.226, 4.497, 21.979], [8.78, 5.614, 13.561], [6.773, 5.123, 17.998], [3.97, 10.319, 14.591], [9.704, 8.567, 17.137], [0.935, 9.166, 12.403], [4.696, 7.954, 19.249], [9.439, 4.45, 18.026], [6.458, 3.3, 19.754], [10.332, 8.638, 14.685], [1.842, 7.241, 16.242], [1.162, 1.727, 13.128], [7.296, 4.861, 12.142], [2.42, 8.306, 14.493], [8.533, 1.777, 14.247], [6.38, 1.687, 18.29], [4.53, 9.884, 15.771], [4.027, 5.576, 18.029], [3.747, 4.514, 14.263], [9.203, 10.485, 13.18], [7.293, 8.756, 16.09], [3.086, 0.682, 20.417], [0.555, 0.684, 17.799], [4.463, 5.054, 15.307], [1.418, 4.251, 17.362], [10.096, 6.475, 17.158], [5.753, 10.372, 16.148]]}, "structure_after_r2SCAN": {"cell_angstrom": [10.5, 10.5, 29.0], "elements": "O O Si O O O O O O Si Si O Si Si Si O O O Si O O O Si O O O Si Si O O Si O O O Si O Si O O Si O O O O O Si O Si O Si Si O O Si Si Si O O O O O Si O O O O Si Si O O O O Hf Hf O Hf O O Hf O Hf O O Hf Hf O Hf O Hf O O O O O O Hf O O O O O Hf O Hf O O Hf Hf O O Hf O O O O O O O O O Hf O O O O Hf O O Hf Hf Hf O O Hf O Hf Hf O O O O O Hf O Pa O O O O O O O O O O O Pa Pa Pa B O B O Pa O O O O Pa O", "tags": "10000100011111010100010000011110100100011101110110011100100100010010101011121212111122212122221111112211112121212221212212112212111122222222112211111111111111111111111111", "positions_angstrom": [[5.54, 4.274, 10.016], [2.27, 1.735, 8.2], [4.449, 5.534, 6.002], [8.019, 7.15, 5.01], [8.524, 3.012, 6.234], [10.11, 5.333, 10.195], [5.318, 6.712, 5.261], [0.569, 9.319, 8.45], [6.514, 10.289, 7.5], [2.746, 0.73, 9.417], [1.734, 8.982, 10.984], [5.704, 8.696, 9.501], [4.78, 1.316, 11.662], [0.335, 2.828, 12.332], [6.81, 8.898, 8.317], [3.906, 1.458, 10.268], [5.598, 1.404, 5.637], [8.326, 9.038, 8.942], [6.651, 0.181, 5.902], [6.735, 7.722, 7.207], [9.37, 0.597, 7.653], [3.933, 1.628, 12.967], [8.494, 4.187, 7.347], [1.124, 5.967, 8.125], [9.398, 8.479, 6.7], [2.342, 7.92, 6.978], [1.857, 1.486, 6.612], [9.608, 3.767, 9.955], [5.379, 10.291, 11.593], [1.685, 6.682, 13.054], [9.81, 8.848, 13.084], [7.057, 4.287, 8.047], [3.487, 4.782, 12.941], [2.818, 5.676, 5.908], [5.484, 4.293, 8.392], [9.014, 7.51, 12.633], [4.62, 2.615, 6.135], [8.17, 0.663, 5.465], [8.886, 5.684, 6.93], [5.002, 8.826, 10.981], [3.346, 8.674, 11.151], [4.078, 7.479, 13.936], [1.88, 10.378, 6.38], [8.105, 0.05, 15.634], [2.194, 5.447, 10.654], [0.997, 6.127, 9.759], [4.791, 5.529, 7.597], [2.099, 5.334, 12.284], [5.628, 7.606, 11.843], [1.972, 9.331, 7.613], [1.638, 6.504, 6.659], [8.107, 3.306, 10.335], [0.891, 4.314, 12.628], [6.709, 3.719, 11.04], [9.27, 1.555, 6.33], [6.573, 7.714, 5.588], [1.072, 7.692, 10.214], [0.367, 1.914, 6.053], [4.869, 4.063, 5.402], [6.093, 2.339, 11.703], [4.868, 2.918, 7.736], [9.285, 6.987, 6.048], [3.149, 9.836, 8.605], [9.301, 2.958, 12.963], [9.59, 3.572, 8.375], [6.321, 9.27, 5.115], [5.611, 7.348, 13.45], [9.541, 9.507, 7.956], [1.671, 0.044, 10.462], [3.066, 2.214, 5.815], [0.128, 2.755, 10.714], [0.346, 6.641, 5.657], [10.031, 2.563, 17.477], [0.822, 4.524, 19.666], [1.332, 10.28, 15.065], [2.54, 0.455, 22.403], [7.481, 3.58, 14.862], [7.79, 9.547, 21.924], [4.302, 4.325, 19.791], [6.038, 7.142, 23.938], [10.114, 10.112, 16.051], [8.088, 1.97, 17.952], [0.865, 6.441, 18.601], [3.085, 3.71, 16.85], [9.539, 5.703, 22.414], [2.536, 4.329, 23.888], [7.793, 3.038, 23.511], [2.556, 5.266, 20.329], [4.291, 8.29, 23.508], [5.976, 5.643, 20.236], [0.791, 6.819, 22.122], [4.288, 1.573, 22.118], [4.29, 6.821, 22.12], [2.538, 9.579, 23.871], [6.286, 5.976, 13.994], [6.056, 6.878, 18.549], [10.067, 5.311, 14.932], [5.202, 2.999, 16.705], [8.105, 6.563, 18.737], [0.604, 2.501, 19.215], [9.538, 7.141, 23.937], [2.54, 5.702, 22.414], [5.702, 6.917, 16.559], [4.167, 9.716, 19.838], [6.507, 8.541, 14.116], [9.846, 1.804, 15.502], [6.039, 5.705, 22.412], [2.538, 1.34, 14.439], [9.544, 1.888, 23.931], [2.258, 9.264, 18.597], [7.79, 8.293, 23.509], [8.032, 6.34, 15.788], [7.795, 4.297, 21.932], [0.794, 1.573, 22.112], [0.785, 9.544, 21.924], [5.87, 0.323, 20.088], [6.042, 9.585, 23.88], [3.596, 8.66, 16.38], [4.295, 9.546, 21.925], [9.544, 4.331, 23.889], [2.642, 7.453, 17.978], [2.54, 1.885, 23.938], [3.27, 2.909, 18.815], [2.632, 3.404, 14.722], [4.285, 4.295, 21.932], [4.289, 3.038, 23.513], [9.58, 5.141, 20.352], [6.04, 4.332, 23.882], [2.09, 0.979, 18.511], [7.767, 4.625, 19.563], [6.113, 4.882, 15.935], [2.475, 1.726, 16.548], [7.788, 6.822, 22.12], [9.542, 0.454, 22.405], [6.04, 1.891, 23.934], [0.79, 8.288, 23.509], [6.04, 0.456, 22.406], [2.542, 7.139, 23.94], [9.539, 9.583, 23.88], [7.791, 1.572, 22.118], [6.664, 8.788, 18.124], [4.161, 0.494, 18.224], [0.792, 3.037, 23.51], [0.79, 4.293, 21.929], [8.598, 5.51, 13.643], [6.559, 4.903, 17.845], [3.719, 10.115, 14.59], [9.319, 8.462, 16.974], [0.836, 9.076, 12.37], [4.321, 7.785, 19.218], [9.224, 4.356, 18.007], [6.075, 3.121, 19.644], [10.256, 8.474, 14.612], [1.522, 7.156, 16.23], [1.128, 1.66, 13.03], [7.293, 4.795, 12.089], [2.206, 8.202, 14.499], [8.213, 1.627, 14.179], [6.02, 1.517, 18.227], [4.281, 9.709, 15.784], [3.798, 5.422, 18.036], [3.456, 4.387, 14.25], [9.078, 10.342, 13.158], [7.044, 8.606, 16.141], [2.68, 0.495, 20.351], [0.228, 0.536, 17.678], [4.136, 4.964, 15.295], [1.125, 4.106, 17.289], [9.815, 6.338, 17.095], [5.487, 10.228, 16.16]]}, "run_times": ["melt and quench of 2 cells with the learned potential PET-MAD, 64 runs (170 atoms): 2,174 to 5,826 s each on 4 vCPUs (AMD EPYC, Intel Xeon).", "r²SCAN relaxation, 128 runs (170 atoms): 224 to 2,794 s each on 16 vCPUs (AMD EPYC, Intel Xeon).", "HSE06 single point, 4 runs (170 atoms): 547 to 1,471 s each on 16 vCPUs (AMD EPYC, Intel Xeon)."]}